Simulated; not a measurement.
{"material": "amorphous Mo₄₁B₄₀W₁₉", "nominal_atomic_percent": {"B": 40.0, "Mo": 41.0, "W": 19.0}, "how_its_cells_were_made": "The learned potential PET-MAD-S 1.6 cooled 6 melts of about 100 atoms (starting temperature 4100 to 4500 K) at 110 to 120 K/ps, with its pressure corrected to DFT's, to 45% of their starting temperature, and then to 300 K in a few ps. VASP, in r²SCAN at one k-point, without spin, then relaxed each glass's atoms and volume at 0 K. So fast a quench leaves more disorder than a real glass has, and the composition may really crystallise or unmix.", "cell": "Number 5 of 5. One cell's values scatter about the glass's.", "atoms_in_the_cell": {"B": 40, "Mo": 41, "W": 19}, "structure": {"method": "A learned potential's quench, relaxed in r²SCAN by VASP.", "cubic_cell_side_angstrom": 10.651, "positions_angstrom": {"B": [[3.22, 9.0, 0.13], [1.33, 1.47, 4.36], [2.06, 7.05, 8.76], [7.51, 5.28, 5.05], [5.57, 6.99, 1.52], [7.06, 1.22, 7.65], [6.34, 2.22, 9.03], [4.1, 8.16, 6.42], [9.95, 3.03, 5.71], [7.94, 9.59, 6.2], [0.92, 0.45, 2.92], [9.62, 2.99, 7.57], [8.41, 3.53, 4.97], [6.81, 9.15, 4.93], [5.42, 7.74, 7.67], [2.28, 8.76, 4.65], [7.04, 3.58, 10.09], [2.85, 1.39, 7.52], [7.8, 1.68, 2.6], [4.83, 0.54, 5.06], [3.42, 4.38, 4.2], [0.21, 4.15, 2.54], [9.43, 8.44, 3.69], [0.15, 10.53, 0.05], [9.37, 5.76, 10.44], [4.03, 7.15, 2.44], [3.94, 0.22, 8.31], [0.47, 3.64, 7.01], [2.24, 5.39, 9.08], [0.12, 1.0, 1.51], [7.91, 10.36, 7.86], [6.08, 5.86, 7.7], [5.0, 8.81, 10.28], [10.45, 7.26, 6.45], [9.36, 7.24, 2.43], [3.01, 4.57, 5.93], [0.74, 4.02, 0.89], [4.31, 0.97, 1.59], [8.23, 7.19, 10.02], [7.54, 5.93, 6.78]], "Mo": [[4.69, 9.26, 1.67], [1.81, 2.51, 2.3], [10.18, 6.97, 8.74], [1.65, 0.08, 8.84], [6.14, 10.63, 9.36], [0.67, 2.03, 10.28], [9.52, 5.11, 6.39], [4.96, 1.86, 7.22], [9.13, 9.48, 9.66], [8.42, 10.42, 3.96], [2.48, 5.31, 2.38], [5.79, 6.81, 9.78], [0.25, 6.36, 1.15], [2.2, 8.31, 2.42], [7.68, 5.99, 1.24], [5.2, 4.32, 5.68], [9.18, 5.21, 3.49], [0.55, 7.08, 4.27], [2.55, 3.45, 7.92], [7.37, 3.41, 7.05], [6.06, 0.28, 3.07], [7.1, 8.8, 0.59], [6.6, 1.96, 4.97], [4.39, 2.99, 2.72], [3.79, 1.68, 10.09], [0.8, 1.49, 6.6], [3.85, 6.15, 7.52], [2.19, 0.05, 1.03], [3.12, 10.34, 6.21], [3.12, 0.24, 3.52], [10.02, 9.46, 7.23], [8.59, 2.04, 9.3], [0.07, 4.34, 9.22], [8.84, 1.11, 6.23], [3.25, 2.37, 5.25], [1.68, 8.29, 6.86], [7.55, 8.02, 8.01], [5.96, 7.03, 5.67], [3.31, 6.73, 0.02], [5.45, 5.74, 3.37], [5.13, 4.09, 8.93]], "W": [[8.67, 0.59, 0.95], [4.62, 8.81, 4.27], [7.24, 7.97, 3.07], [5.3, 4.68, 0.83], [2.74, 4.02, 0.01], [3.72, 8.72, 8.6], [9.13, 3.68, 0.89], [10.32, 9.28, 1.93], [1.33, 5.71, 6.95], [1.08, 4.06, 4.73], [3.17, 6.56, 4.81], [6.34, 2.01, 0.79], [8.61, 7.57, 5.47], [9.82, 2.19, 3.54], [7.94, 5.19, 8.92], [1.13, 8.5, 10.2], [0.41, 9.99, 4.69], [5.74, 9.87, 6.79], [7.03, 3.66, 3.12]]}}, "density": {"method": "The volume that VASP's r²SCAN gave after the learned potential's quench.", "known_error": "Against 31 measured amorphous metals it was 3% high on average, and its root-mean-square error in a change was 9%.", "g_per_cm3": 10.8}, "resistivity": {"method": "Calculated by the Kubo–Greenwood formula, in r²SCAN without spin, by our plane-wave PAW DFT code, at 500 eV on a shifted 3×3×3 mesh. The formula's delta function is broadened to a half-width of 0.1 eV at 1/e of its height. The conductivity is averaged over the axes. The structure is VASP's relaxed one, with no thermal motion, so the temperature enters only by the Fermi function. Spin–orbit coupling, localisation beyond the cell, and a real sample's impurities, voids and surfaces are left out.", "known_error": "It narrowly missed our bar on 93 measured amorphous metals with under 40% of Mn, Fe and Co. It was about 10% low on average, and the root-mean-square error of the logarithm was 26% (32% among films), against 53% for one constant. By a split made afterwards, the 71 that are based on transition metals give 21% against 28%, with 83% of clearly different pairs in the right order, where our bar is 85%. All ten that measure over 300 µΩ cm came out at 0.4 to 0.7 of that. Only one of the 93 held nitrogen, and none was a boride or phosphide of an early transition metal.", "cautions": ["Some of these results are doubtful; see the notes after them."], "at_300_k_microohm_cm": 164.0, "at_other_broadenings_microohm_cm": {"0.05 eV": 181.0, "0.2 eV": 150.0, "0.4 eV": 143.0}, "notes_on_the_results": {"cautions": ["In this cell, the program found no broadening at which the conductivity is level at 300 K.", "Among the checked alloys that were calculated at 100 to 200 µΩ cm, one constant did as well as this method (22%), so a small difference from another such alloy may not be real."]}}, "density_of_states": {"method": "Our sums over the same levels, in r²SCAN without spin, by our plane-wave PAW DFT code, each broadened by exp(−x²/s²) with s = 0.15 eV, and counting both spins.", "known_error": "It wasn't checked against measurements. A measured Sommerfeld coefficient is larger than the bare one, by the electrons' coupling to vibrations and spins.", "at_the_fermi_level_per_ev_and_atom": 0.45}, "run_times": ["r²SCAN ground state and Kubo–Greenwood sums in our DFT code (100 atoms): 160 s on 16 vCPUs (AMD EPYC)."]}